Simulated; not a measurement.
{"series": "Sharp joins of Ir and Rh", "what_changes": "their faces or their orientation, and with those the strains of the match", "about": "These values are gathered from the members' own records, and the series may have further members that aren't given here. A pair of members is compared in the methods that have both. The methods disagree on it if two put it in opposite orders, each by more than any stated margin, and it's otherwise too close to tell if one is within that margin. Signs are counted likewise. A percentage is null where the mean size is within the margin. Agreement between methods doesn't show that they're right.", "quantities": [{"quantity": "the specific resistance at 300 K, in fΩ m²", "methods_and_checks": ["Landauer transmission at zero bias between perfect leads, by plane-wave DFT, with every method on one structure. The value is 1/G − (1/G₁ + 1/G₂)/2, where G₁ and G₂ are the ballistic conductances of the two leads alone. This method missed its lab check. On sharp joins of 27 pairs of elemental metals, the main method differed from the resistances measured in cold, mostly sputtered multilayers by a factor of 1.8 on average, with 16 too high, and several off by over threefold. A magnet counted by a quarter of the sum of its two spins' resistances. Without the 4 pairs that mix most in those samples the mean factor was 1.6. Where two pairs' measurements differ by over 75%, it ordered them rightly 83% of the time. Through a layer of h-BN it was many orders of magnitude under the one measurement, whose transferred sheet may not have been in clean contact. We found no usable measurement for a conducting liner, a residue or a compound's join."], "members": [{"member": "Rh(001) | Ir(001)", "note": "4:4 cells of Rh:Ir, with their closest rows 0° apart and strains of up to 0.6%.", "r²SCAN": 0.0678, "PBEsol": 0.0625, "LAK": 0.0839, "PBEsol+SOC": 0.0847}, {"member": "Rh(111) | Ir(111)", "note": "4:4 cells of Rh:Ir, with their closest rows 0° apart and strains of up to 0.6%.", "r²SCAN": 0.0653, "PBEsol": 0.0583, "LAK": 0.0795, "PBEsol+SOC": 0.0755}], "agreement": {"margin": 0.02, "all methods": {"on_each_member's_sign": {"agree": 2, "disagree": 0}, "on_each_pair's_order": {"agree": 0, "disagree": 0, "too_close_to_tell": 1}}, "PBEsol against r²SCAN": {"on_each_member's_sign": {"agree": 2, "disagree": 0}, "on_each_pair's_order": {"agree": 0, "disagree": 0, "too_close_to_tell": 1}, "mean_difference": -0.00615, "mean_absolute_difference_as_percent_of_the_mean_size": 9.2, "mean_absolute_difference_in_changes_between_members_as_percent_of_their_mean_size": null}, "LAK against r²SCAN": {"on_each_member's_sign": {"agree": 2, "disagree": 0}, "on_each_pair's_order": {"agree": 0, "disagree": 0, "too_close_to_tell": 1}, "mean_difference": 0.0152, "mean_absolute_difference_as_percent_of_the_mean_size": 22.8, "mean_absolute_difference_in_changes_between_members_as_percent_of_their_mean_size": null}, "PBEsol+SOC against r²SCAN": {"on_each_member's_sign": {"agree": 2, "disagree": 0}, "on_each_pair's_order": {"agree": 0, "disagree": 0, "too_close_to_tell": 1}, "mean_difference": 0.0135, "mean_absolute_difference_as_percent_of_the_mean_size": 20.4, "mean_absolute_difference_in_changes_between_members_as_percent_of_their_mean_size": null}}}, {"quantity": "the work of adhesion (the least, where several interfaces were parted), in J/m²", "methods_and_checks": ["Plane-wave DFT, at 0 K, with the other methods as single points. Works of adhesion missed our lab check, on 12 similar pairs, nearly all with Cu. Clean cells at 0 K differed from the measurements, most of which were made hot, by 99% of their size on average (10 too high)."], "members": [{"member": "Rh(001) | Ir(001)", "note": "4:4 cells of Rh:Ir, with their closest rows 0° apart and strains of up to 0.6%.", "r²SCAN": 5.9, "PBEsol": 6.26, "RPBE": 4.88}, {"member": "Rh(111) | Ir(111)", "note": "4:4 cells of Rh:Ir, with their closest rows 0° apart and strains of up to 0.6%.", "r²SCAN": 4.81, "PBEsol": 5.18, "RPBE": 3.96}], "agreement": {"margin": 0.05, "all methods": {"on_each_member's_sign": {"agree": 2, "disagree": 0}, "on_each_pair's_order": {"agree": 1, "disagree": 0}}, "PBEsol against r²SCAN": {"on_each_member's_sign": {"agree": 2, "disagree": 0}, "on_each_pair's_order": {"agree": 1, "disagree": 0}, "mean_difference": 0.365, "mean_absolute_difference_as_percent_of_the_mean_size": 6.8, "mean_absolute_difference_in_changes_between_members_as_percent_of_their_mean_size": 0.9}, "RPBE against r²SCAN": {"on_each_member's_sign": {"agree": 2, "disagree": 0}, "on_each_pair's_order": {"agree": 1, "disagree": 0}, "mean_difference": -0.935, "mean_absolute_difference_as_percent_of_the_mean_size": 17.5, "mean_absolute_difference_in_changes_between_members_as_percent_of_their_mean_size": 15.6}}}]}